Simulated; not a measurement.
{"formula": "Y4CuAu3", "space_group": "Pmm2", "property": "plasma frequency and Fermi velocity", "method": {"name": "r²SCAN", "program": "The DFT code and BoltzTraP2 26.3.1", "known_error": "In our tests on 28 metals, its plasma frequencies missed the measured ones by 13% in the median and were mostly too high, most of all in the magnets Fe and FeSn, at 1.7 and 2.6 times the measured."}, "notes": ["BoltzTraP2 interpolated the bands from 477 irreducible k-points. The sums over the Fermi surface are at 300 K, without spin–orbit coupling. The plasma frequency is Drude's, unscreened. All electrons are taken to have one mean free path λ, which isn't calculated. Correlations that make electrons heavier are left out."], "structure": {"cell": {"a": 3.737, "b": 4.603, "c": 10.835}, "sites": [["Y", "1a", 0, 0, 0], ["Y", "1b", 0, 0.5, 0.2827], ["Y", "1c", 0.5, 0, 0.508], ["Y", "1d", 0.5, 0.5, 0.7793], ["Cu", "1a", 0, 0, 0.7217], ["Au", "1b", 0, 0.5, 0.5647], ["Au", "1c", 0.5, 0, 0.2306], ["Au", "1d", 0.5, 0.5, 0.0549]], "relaxed_in": "r²SCAN", "starting_structure": "a calculated one from the Alexandria database"}, "values": {"plasma_frequency_eV": 3.53, "rms_fermi_velocity_1e5_m_per_s": 3.96, "resistivity_times_mean_free_path_1e-16_ohm_m2": 16.7, "lowest_plasma_frequency_eV": 3.02, "highest_plasma_frequency_eV": 3.97, "resistivity_times_mean_free_path_along_best_axis_1e-16_ohm_m2": 13.9, "resistivity_times_mean_free_path_along_worst_axis_1e-16_ohm_m2": 21.8}, "ground_state": {"method": "r²SCAN", "program": "dft", "energy_above_hull_meV_per_atom": 5, "magnetic_order": "none"}, "notes_on_the_results": {"notes": ["The plasma frequency is 3.97 eV along a, 3.52 along b and 3.02 along c, with a root mean square of 3.53. On their own k-mesh, these sums have 0.71 states per eV and atom at the Fermi level.", "The resistivity times λ is 13.9 × 10⁻¹⁶ Ω m² along a, 16.2 along b and 21.8 along c, with a harmonic mean of 16.7."]}, "run_times": {"this_property": ["r²SCAN single point with band energies (8 atoms, 252 k-points, bands at 80 k-points): 26 s on 4 vCPUs (AMD EPYC).", "r²SCAN single point with band energies, 4 runs (8 atoms, 252 k-points): from 14 s (bands at 208 k-points) to 27 s (bands at 320 k-points) on 16 vCPUs (AMD EPYC), summing to 84 s.", "BoltzTraP2, band interpolation and Boltzmann transport, 3 runs (8 atoms, 8 bands): from 4 s (80 irreducible k-points) to 4 s (477 irreducible k-points) on 4 vCPUs (AMD EPYC), summing to 12 s.", "Together these used 25 vCPU-minutes."]}}